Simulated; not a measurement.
{"formula": "Ba2EuNpO6", "space_group": "P-1", "property": "orbital make-up of the electronic states", "method": {"name": "r²SCAN+U (U = 1 eV on Np), with Löwdin's projections of the states", "program": "dft", "known_error": "We haven't tested it with a U on an f shell, and without a U another choice of orbitals often changes a share by 10 to 60% of itself, and typically moves a centre by 0.1 eV, or by 0.3 for an early metal's d and 0.7 for a metal's p."}, "notes": ["The DFT code projects the states on free atoms' orbitals, made orthogonal by Löwdin's method, and our own script averages over energy, so counts and shares are approximate.", "A shell's centre is the mean energy of the middle 80% of its filled states, over all its element's atoms, and its marks are the means around their 10% and 90% points. Its count includes its share of the bonds, so a formally empty shell has one too.", "What a shell has below the lowest energy that is counted, as in the 2s bands of N, O and F, is left out, so its count can be short.", "Energies are from the Fermi level, and states are counted down to −12 eV, or −17 for Ba 5p. A shell may have gaps between its marks, so its centre is a mean and needn't be a level. Weight in a distant band can pull a mark far out, and the centre too.", "The U lowers the filled states of the shell that it acts on and raises the empty ones, so these figures depend on its size.", "In reality the 5f states of Np are much changed by spin–orbit coupling and by correlation, which are left out, so their figures are only a rough guide.", "Densities of states are of both spins, and are converged to about 5%, except beside narrow peaks and in dips. Those at the Fermi level are averaged over about 0.1 eV, so beside a steep edge they take in its tail.", "The rest of the states lies in shells that aren't named, such as most elements' outer s, or in no orbital, as between the atoms. Most metals' empty p shells aren't projected on, so their neighbours' counts and shares take in part of that weight.", "The empty d shell of Ba is projected on for the shares, and not for the counts.", "The d shells of Ba, Eu and Np are wide enough to take in part of the neighbours' states, so their weight in the filled states and at the Fermi level can be too high.", "These states are calculated without spin–orbit coupling, which would split Ba 5p and Eu 4f.", "The remaining notes are on the crystal's structure and ground state.", "r²SCAN can make the volume of a compound of divalent Eu 5% too small. It also binds trivalent Eu too weakly, by about 0.6 eV for each Eu atom beyond its usual error, in our test against measurement.", "The ground state's moments on neptunium are the spins alone, without the orbital moments that spin–orbit coupling brings. The real moments on neptunium, and their order, may be quite different, or they may vanish.", "r²SCAN+U can choose the wrong magnetic order, or give one to a crystal that really has none.", "With a U, an order of the f orbitals can distort a crystal far more than it really does."], "caution": "The crystal's structure or ground state is in some doubt; see the notes after the results.", "structure": {"cell": {"a": 6.201, "b": 6.226, "c": 8.763, "alpha": 90.4, "beta": 90.12, "gamma": 90.03}, "sites": [["Ba", "2i", 0.0226, 0.5034, 0.2537], ["Ba", "2i", 0.4747, 0.0067, 0.7461], ["Eu", "1a", 0, 0, 0], ["Eu", "1h", 0.5, 0.5, 0.5], ["Np", "1b", 0, 0, 0.5], ["Np", "1e", 0.5, 0.5, 0], ["O", "2i", 0.0239, 0.9201, 0.7398], ["O", "2i", 0.204, 0.2727, 0.5361], ["O", "2i", 0.2407, 0.295, 0.9571], ["O", "2i", 0.2739, 0.7961, 0.457], ["O", "2i", 0.2927, 0.7555, 0.0404], ["O", "2i", 0.4853, 0.4246, 0.231]], "relaxed_in": "r²SCAN+U (U = 1 eV on Np)", "starting_structure": "a guess, made by putting other elements into another crystal's structure, and relaxing or resizing it with learned potentials"}, "values": {"filled_shells": {"Ba 5p": {"electrons_per_atom": 5.9, "centre_eV": -13.11, "lower_mark_eV": -13.3, "upper_mark_eV": -12.3}, "Eu 5d": {"electrons_per_atom": 1.1, "centre_eV": -4.35, "lower_mark_eV": -5.5, "upper_mark_eV": -3.1}, "Eu 4f": {"electrons_per_atom": 6.5, "centre_eV": -0.73, "lower_mark_eV": -1.4, "upper_mark_eV": -0.3}, "Np 6d": {"electrons_per_atom": 1.6, "centre_eV": -4.96, "lower_mark_eV": -5.5, "upper_mark_eV": -4.3}, "Np 5f": {"electrons_per_atom": 3.6, "centre_eV": -3.09, "lower_mark_eV": -4.5, "upper_mark_eV": -1.1}, "O 2p": {"electrons_per_atom": 4.8, "centre_eV": -3.93, "lower_mark_eV": -5.2, "upper_mark_eV": -2.8}}, "states_at_the_fermi_level_per_eV_per_atom": 0.53, "mean_states_per_eV_per_atom_in_ranges_from_the_fermi_level": {"−1.5 to 0 eV": 0.49, "−0.3 to 0 eV": 0.17, "0 to 0.3 eV": 0.16, "0 to 1.5 eV": 0.5}, "shares_at_the_fermi_level_percent": {"Eu 4f": 90, "Np 5f": 4, "O 2p": 4, "Ba 5d": 1, "the rest": 1}, "states_at_the_fermi_level_per_eV_per_atom_of_its_element": {"Ba 5d": 0.014, "Eu 5d": 0.003, "Eu 4f": 4.76, "Np 6d": 0.011, "Np 5f": 0.23, "O 2p": 0.032}}, "ground_state": {"method": "r²SCAN+U", "program": "dft", "energy_above_hull_meV_per_atom": 0, "magnetic_order": "ferrimagnetic", "kind_of_order_is_decided_in_this_method": false}, "notes_on_the_results": {"notes": ["Within 1.5 eV of the Fermi level the density of states, per eV and atom and averaged over about 0.1 eV, is highest (1.19) at −0.55 eV. It stays above half of that from −0.78 to −0.43 eV. Unaveraged, it is under 0.002, as in a gap or a very light band, from about +0.07 to +0.47 eV.", "The remaining notes are on the crystal's structure and ground state.", "The crystal's relaxation began in space group P2_1/c with 20 atoms in the primitive cell, and didn't keep that symmetry.", "One structure of this formula that might lie lower, Ba₂EuNpO₆ (structure by analogy, space group P2_1/c, with 20 atoms in its primitive cell), went uncalculated, so the energy above the hull may be too low.", "Its Eu has a moment of about 6 μB, which marks it as trivalent, or nearly so. The real trivalent ion has no moment in its ground state, since its orbital moment, which is left out here, cancels its spin. r²SCAN+U also puts its one empty majority-spin 4f level at or just above the Fermi level, which closes any real gap or makes it far too narrow.", "The magnetic order is undecided, since the lowest states are too close to rank with confidence.", "The electrons with a U may settle in several states, and this is the lowest that a search found in this cell.", "r²SCAN puts europium's filled 4f states too high, which often closes a gap, and then makes its magnetic order unreliable. In that functional the crystal's electrons nearly fill whole bands, so the real one may well be a semiconductor."]}, "run_times": {"this_property": ["r²SCAN+U single point with density of states, 2 runs (20 atoms, 144 k-points, 968-point k-mesh for the density of states, spin-polarised): 6.9 to 9.8 min each on 16 vCPUs (Intel Xeon).", "Of these, the runs added for the analysis of the shells (methods run: r²SCAN+U) used 2.6 vCPU-hours.", "Of these, the runs added for the analysis of the Fermi level (methods run: r²SCAN+U) used 1.8 vCPU-hours.", "A calculation may also rest on runs that weren't added for it."]}}